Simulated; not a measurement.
{"formula": "Ba2Ag2SeS2", "space_group": "C2/m", "property": "refractive index and optical absorption", "method": {"name": "r²SCAN+rVV10 by independent particles, moved to HSE06's gap, without excitons, local fields, phonons or spin–orbit coupling", "program": "dft", "known_error": "In our tests on 54 crystals with direct gaps over 1.2 eV, it missed the refractive index measured below the gap by 3% on average, while Abbe numbers were about a quarter too high, and absorption near the edge was often only half the measured."}, "notes": ["The onsets share the error of HSE06's gap. In our tests on 80 compounds of Cu or Ag, HSE06 missed the measured gap by 0.35 eV on average, and was usually too narrow.", "The remaining notes are on the crystal's structure and ground state.", "r²SCAN+rVV10 puts Cu's and Ag's filled d levels too high, so such a compound's gap is typically 0.6 to 1.1 eV too narrow, and can close."], "caution": "Some of these results are doubtful; see the notes after them.", "values": {"refractive_index_at_long_wavelengths": 2.43, "electronic_permittivity": 5.93, "refractive_index_at_589_nm": 2.75, "refractive_index_at_589_nm_by_polarisation": {"at 53° from c": 2.62, "at 36° from a": 2.81, "along b": 2.82}, "birefringence_at_long_wavelengths": 0.091, "birefringence_at_589_nm": 0.201, "abbe_number": null, "onset_of_direct_absorption_at_1_per_μm_eV": 2.14, "onset_above_band_gap_eV": 0.2, "onset_of_direct_absorption_at_10_per_μm_eV": 2.83, "direct_absorption_at_589_nm_per_μm": 0.4, "efficiency_of_an_ideal_solar_cell_0.5_μm_thick_by_direct_absorption_percent": 17.2}, "structure": {"cell": {"a": 14.774, "b": 4.441, "c": 6.268, "beta": 107.67}, "sites": [["Ag", "4i", 0.0912, 0, 0.6856], ["Ba", "4i", 0.3402, 0, 0.8073], ["Se", "2a", 0, 0, 0], ["S", "4i", 0.3249, 0, 0.3039]], "relaxed_in": "r²SCAN+rVV10", "starting_structure": "a calculated one from the Alexandria database"}, "ground_state": {"method": "r²SCAN+rVV10", "program": "dft", "energy_above_hull_meV_per_atom": 53, "magnetic_order": "none"}, "notes_on_the_results": {"notes": ["Every transition is moved up by 0.58 eV, which makes the least direct gap 2.10 eV, as in HSE06. The band gap in HSE06 is 1.94 eV, and without phonons nothing is absorbed between the two.", "The transition across r²SCAN+rVV10's least direct gap, at Γ, is allowed: its Kane energy 2|p|²/m is 2.37 eV, as a mean over polarisations. That is summed over the 2 transitions within about 0.03 eV of the lowest.", "Some polarisation reaches 1 per μm at 2.11 eV, and at 2.70 eV all of them do, a spread of 0.59 eV. The first polarisation lies along b and the last at 46° from c, 90° apart.", "Up to 9 eV, the mean ε₂, smoothed by 0.1 eV, has peaks of 7.2 at 4.4 eV and 5.8 at 7.6 eV.", "Light of 589 nm lies above the direct gap, so the index there is the real part of a complex one, which we haven't tested and which can change fast with the wavelength. The mean index rises by 0.2236 from 656 to 486 nm, for an Abbe number of 7.9, which doesn't count, since the crystal absorbs at or near those wavelengths.", "Sunlight (AM1.5G) offers 16.1 mA/cm² above the band gap of 1.94 eV, of which a film 500 nm thick on a mirror, with no reflection at its front, absorbs 11.5 by direct transitions. With only the radiative loss of a perfect absorber with that gap, a film's efficiency would be 17.2%."]}, "run_times": {"this_property": ["HSE06 single point with band energies (7 atoms, 100 k-points, bands at 3 k-points): 33 s on 16 vCPUs (AMD EPYC).", "r²SCAN+rVV10 single point with independent-particle optics, 2 runs (7 atoms, 100 k-points): 24 s (1 k-point for the optics, 24 empty bands) and 3.8 min (46 empty bands, k·p interpolation between the k-points) on 4 vCPUs (AMD EPYC).", "Together these used 25 vCPU-minutes."]}}